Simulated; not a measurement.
{"material": "amorphous In₇₂Sn₂₂Zn₆ oxide", "nominal_atomic_percent": {"In": 27.91, "O": 61.24, "Sn": 8.53, "Zn": 2.33}, "how_its_cells_were_made": "The learned potential PET-MAD-S 1.6 cooled 6 melts of about 100 atoms (starting temperature 3500 to 4200 K) at 76 to 280 K/ps, with its pressure corrected to DFT's, to 45% of their starting temperature, and then to 300 K in a few ps. VASP, in r²SCAN+rVV10 without spin, then relaxed each glass's atoms and volume at 0 K. Springs kept the hot anions from pairing. So fast a quench leaves more disorder than a real glass has, and the composition may really crystallise or unmix.", "cell": "Number 5 of 6. One cell's values scatter about the glass's.", "atoms_in_the_cell": {"In": 28, "O": 62, "Sn": 9, "Zn": 2}, "structure": {"method": "A learned potential's quench, last relaxed in r²SCAN+rVV10 by our DFT code.", "cubic_cell_side_angstrom": 10.927, "positions_angstrom": {"In": [[1.88, 8.21, 7.03], [9.42, 0.48, 9.16], [1.32, 0.7, 7.18], [5.14, 6.21, 7.99], [10.42, 5.3, 6.84], [7.78, 6.59, 1.72], [7.12, 2.6, 3.41], [6.48, 1.08, 10.85], [7.5, 3.72, 7.97], [9.58, 0.9, 4.88], [6.93, 0.53, 6.66], [5.26, 4.29, 0.11], [4.69, 6.78, 2.74], [3.93, 7.61, 10.59], [1.1, 9.73, 4.27], [8.37, 3.65, 0.02], [10.67, 1.39, 1.87], [9.59, 9.34, 1.11], [4.64, 3.33, 5.68], [10.01, 6.44, 10.08], [1.99, 4.53, 1.11], [3.29, 1.54, 10.07], [7.18, 10.32, 2.86], [1.92, 5.97, 4.66], [1.52, 7.6, 1.73], [1.21, 9.62, 9.9], [9.69, 7.83, 4.1], [10.2, 4.5, 2.92]], "O": [[7.99, 1.95, 9.58], [4.35, 7.84, 6.84], [3.12, 6.39, 1.13], [2.24, 3.28, 9.99], [3.03, 7.44, 3.68], [7.71, 10.3, 0.43], [5.61, 0.42, 1.83], [0.63, 0.81, 3.74], [9.19, 0.04, 2.55], [6.14, 6.95, 4.48], [2.59, 9.15, 0.63], [0.29, 4.6, 4.91], [3.07, 0.92, 1.1], [3.86, 3.78, 1.53], [9.29, 5.3, 0.99], [9.24, 2.69, 3.31], [8.92, 7.07, 5.87], [4.07, 4.44, 7.35], [2.65, 0.11, 8.79], [2.96, 10.37, 3.4], [6.29, 4.17, 4.48], [0.76, 7.73, 5.17], [5.11, 8.49, 1.37], [0.09, 8.75, 2.7], [1.87, 6.17, 6.99], [0.14, 1.94, 5.96], [8.92, 0.58, 7.07], [8.7, 5.87, 3.57], [0.92, 5.28, 10.17], [5.45, 9.74, 4.11], [0.88, 5.79, 2.52], [7.35, 9.21, 6.59], [3.93, 5.64, 9.66], [0.33, 9.64, 7.84], [0.9, 3.9, 7.7], [7.47, 0.81, 4.54], [6.81, 5.64, 7.11], [8.18, 8.44, 2.68], [10.69, 10.82, 0.05], [6.92, 2.8, 1.32], [2.34, 10.05, 5.98], [5.1, 2.4, 10.06], [8.33, 7.66, 10.9], [2.95, 4.11, 4.56], [10.31, 2.79, 0.35], [8.68, 9.43, 8.9], [5.97, 5.73, 1.56], [5.01, 10.53, 6.61], [8.73, 4.19, 6.23], [10.21, 7.07, 8.07], [0.27, 1.46, 8.84], [5.64, 10.39, 9.57], [9.93, 9.68, 5.28], [2.78, 8.42, 8.96], [1.03, 3.09, 2.55], [0.16, 8.03, 0.06], [5.71, 7.63, 9.46], [6.87, 4.64, 9.8], [4.84, 1.8, 4.08], [6.19, 2.45, 6.92], [2.85, 1.72, 5.84], [9.45, 4.41, 9.06]], "Sn": [[3.98, 10.14, 1.71], [5.76, 8.53, 5.65], [7.54, 5.56, 5.26], [7.05, 8.96, 9.99], [1.39, 2.77, 4.62], [2.46, 4.88, 8.48], [0.2, 3.32, 9.52], [9.38, 8.77, 7.1], [3.95, 0.17, 4.99]], "Zn": [[4.12, 2.11, 2.31], [4.21, 9.81, 8.32]]}}, "density": {"method": "The volume that VASP's r²SCAN+rVV10 gave after the learned potential's quench.", "known_error": "It was 4% from the measured density (root mean square) in 45 oxide glasses and dense films.", "g_per_cm3": 6.88}, "thermal_conductivity": {"method": "Calculated by the harmonic theory of Allen and Feldman, in r²SCAN+rVV10 without spin, by our plane-wave PAW DFT code. That relaxed the cell's atoms again at its volume, to 0.003 eV/Å, and found its force constants by perturbation theory, at 500 eV and Γ. They were interpolated to 4×4×4 wavevectors, with the long-ranged forces of the Born charges. A mode's diffusivity sums its couplings to the others by the heat flux, and we gave that sum's delta function a Gaussian's standard deviation of 0.99 meV, which is four spacings of the lower half of the modes. The modes have Bose–Einstein statistics, and the structure is frozen at every temperature. Anharmonicity, the long free paths of sound waves, any electrons' heat and a film's interfaces are left out.", "known_error": "It usually reads low, and it failed its check on films. For about 55 bulk oxide glasses at room temperature, it gave a median 0.8 of the measured value, and 0.65 to 1.1 for eight in ten. About a quarter of those were measured as diffusivities, which we multiplied by our own heat capacities. For 19 oxide and nitride films the median was 0.8 too, but that range was 0.5 to 1.6, and it predicted the changes between one laboratory's films no better than assuming none. In–Zn and In–Ga–Zn oxides read 0.45 to 0.75, and no oxide of Hf or Zr could be checked. Other temperatures are nearly unchecked, and the cold values can be much lower still, as Si₃N₄'s was at 100 K.", "at_300_k_w_per_m_k": 0.82, "along_x_y_and_z_at_300_k_w_per_m_k": [0.837, 0.856, 0.768], "by_temperature_w_per_m_k": {"100 K": 0.459, "150 K": 0.604, "200 K": 0.704, "250 K": 0.773, "300 K": 0.82, "400 K": 0.877, "500 K": 0.907, "600 K": 0.925}}, "dielectric_response": {"method": "Perturbation theory in r²SCAN+rVV10 by our DFT code, on a shifted 2×2×2 mesh, with the ions' part from the harmonic modes at Γ. One soft mode can dominate that part in a cell.", "known_error": "These weren't themselves checked against measurements. In 356 oxide cells both constants were a median 2% above those of a method in VASP, whose static constant erred by about 25% against measured oxides. That one was 1.6 to 1.8 times too high for five of nine films with much La or Zr, and only 0.4 to 0.6 of the four highest measured constants, those of Nb₂O₅, SrTa₂O₆, LaLuO₃ and a bismuth borate.", "electronic_dielectric_constant": 4.54, "static_dielectric_constant": 17.6, "mean_born_charges_e": {"In": 3.31, "O": -2.15, "Sn": 3.99, "Zn": 2.21}}, "notes_on_the_results": {"remarks": ["1 of the 6 melts showed Bragg peaks at first, and ended amorphous only when cooled again, faster."]}, "run_times": ["r²SCAN+rVV10 relaxation, perturbation theory with a field and Allen–Feldman sums in our DFT code (101 atoms): 817 s on 16 vCPUs (AMD EPYC)."]}